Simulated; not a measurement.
{"material": "amorphous SiO₂/largely crystalline HfO₂ with an oxide layer of 75% Ag and 25% Mo", "family": "dipole layers between amorphous silica and largely crystalline hafnia", "design": {"dopant": "Mo", "codopant": "Ag", "share": 75}, "added_cations_1e14_per_cm2": {"Ag": 5.44, "Mo": 1.81}, "method": "Learned potentials made this structure. NEP89 quenched the two films, and PET-MAD relaxed them, and then, with every mass set to 25 u, melted the middle of the stack at 5000 K, held it at 3200 K for 4.5 ps, cooled it to 1400 K in 9 ps and then to 100 K, and relaxed it. r²SCAN at 500 eV (PAW, Γ point, dipole correction) then relaxed it for up to 12 steps, towards 0.12 eV/Å. Atoms tagged 0 stayed where the potentials put them, and those tagged 2 moved as one body. The undoped stacks' and crystalline oxides' values were calculated beforehand in the DFT code, with the same PAW files. A threshold shift is the vacuum step of a blank, which is the same stack with a layer of HfO₂, less this stack's.", "check_against_measurements": "This method missed its check: for six elements, differences between mean shifts were 0.32 V off, where 0.25 was allowed and predicting no change gives 0.44. That supports a large change's direction, and not its size. The other quantities are unchecked. No measured shift was compared for Ag. No measured shift was compared for Mo.", "limits": "There is no silicon channel, gate metal or fixed charge, and the layer was put at the interface by hand. The potentials have no explicit long-range electrostatics. PET-MAD's energies favour large dipoles more than r²SCAN's do, so it probably exaggerates differences between layers. The slab's free faces can set its gap. The melt's height is fixed by an assumed volume for each oxide, which the added thickness mostly repeats.", "note": "This is one small glass. Its step scatters from glass to glass by 0.6 to 1.2 V, depending on the layer, so only the mean of many is a prediction. A state's shares are as the DFT code divides it among the atoms, and another division would give other shares.", "zero_of_the_shifts": "The blank only adds HfO₂ to HfO₂, which should shift nothing, yet its vacuum step lies 0.26 ± 0.05 V from that of the stack with no layer, for an unknown cause. So the zero of these shifts is unsure by about that much, and those from the blank were mostly more negative than the measured ones.", "threshold_shift_of_all_cells_V": {"mean": -0.892, "standard_error": 0.084, "cells": 124, "mean_from_the_stack_with_no_layer": -0.617}, "r2SCAN": {"vacuum_step_hafnia_less_silica_eV": -0.21, "slab_gap_eV": 2.841, "highest_filled_state_shares": {"Si": 0.0, "O": 0.49, "Hf": 0.03, "Ag": 0.48, "Mo": 0.0}, "lowest_empty_state_shares": {"Si": 0.0, "O": 0.39, "Hf": 0.05, "Ag": 0.04, "Mo": 0.51}, "threshold_shift_V": -1.186, "largest_force_left_eV_per_angstrom": 0.599, "dopants": {"Ag": {"effective_coordination_number": 3.71, "oxygen_bond_angstrom": 2.39, "share_of_its_oxygens_on_Si": 0.41, "share_of_its_oxygens_on_Hf": 0.59}, "Mo": {"effective_coordination_number": 4.1, "oxygen_bond_angstrom": 1.787, "share_of_its_oxygens_on_Si": 0.0, "share_of_its_oxygens_on_Hf": 0.78}}, "Si_O_Si_bridges": 45, "oxygens_on_one_Si": 6, "O_O_bonds": 0}, "structure_from_the_learned_potentials": {"cell_angstrom": [10.5, 10.5, 29.0], "elements": "Si O O Si O O O O O O O O O O Si O O O O Si O Si O Si O O O Si O O Si O Si Si O O O O O Si O O Si Si Si Si Si O O O O O O Si Si O O O Si Si Si Si O O O O O O Si Si O O O O Hf O O Hf Hf O O Hf O O O O O Hf Hf O O Hf Hf O O Hf O O O O O Hf O O O Hf Hf Hf O O Hf O O O Hf O O O O O O O O Hf O Hf Hf Hf Hf O O O O O O O O Hf Hf Hf Hf O O O Ag Ag O Ag O O O O O Mo Mo Ag O O O Ag Ag", "tags": "10011111001101001000000010101101100110010001010000011001001111001111100122122122222111111222112121112121222112121222112211221121211122121222111111111111111111111", "positions_angstrom": [[5.655, 5.001, 9.824], [6.033, 1.217, 6.333], [3.886, 8.082, 8.649], [3.206, 4.433, 11.802], [1.246, 1.255, 11.945], [0.492, 6.694, 11.83], [10.237, 0.402, 9.892], [6.429, 3.59, 9.735], [4.447, 2.524, 8.059], [1.002, 2.716, 5.296], [3.348, 2.897, 12.363], [7.814, 1.741, 10.917], [8.086, 0.843, 8.019], [1.444, 7.904, 9.748], [3.244, 1.565, 8.589], [6.092, 9.52, 7.865], [1.91, 4.568, 10.858], [9.304, 9.105, 8.068], [6.905, 5.936, 6.061], [1.547, 9.244, 5.9], [5.449, 5.414, 8.312], [9.769, 4.477, 8.528], [0.288, 3.91, 7.428], [2.596, 6.413, 6.023], [6.48, 0.081, 12.362], [10.462, 9.365, 5.621], [9.228, 0.193, 12.368], [6.982, 0.121, 7.035], [5.098, 8.649, 13.065], [4.372, 4.83, 10.747], [2.14, 1.703, 5.911], [7.546, 4.125, 11.975], [6.921, 5.709, 12.197], [4.805, 9.402, 8.836], [7.857, 9.764, 5.967], [8.983, 3.421, 9.472], [2.935, 7.754, 11.957], [8.753, 5.523, 7.838], [1.642, 5.239, 5.425], [2.825, 1.534, 11.674], [5.622, 3.816, 6.16], [9.032, 7.354, 6.004], [8.516, 5.862, 6.274], [7.82, 0.289, 11.555], [4.952, 2.414, 6.509], [0.132, 0.188, 11.503], [9.152, 8.893, 6.432], [4.192, 6.049, 6.003], [2.104, 0.169, 5.359], [2.278, 7.878, 5.318], [9.487, 4.816, 5.413], [2.878, 1.857, 10.091], [0.699, 9.227, 11.828], [5.515, 5.344, 6.676], [2.284, 7.912, 8.4], [5.205, 9.464, 10.401], [2.138, 6.531, 7.578], [2.01, 1.713, 7.547], [8.946, 10.369, 9.047], [1.493, 7.894, 11.375], [0.473, 5.192, 11.203], [7.767, 3.275, 10.56], [3.814, 0.082, 8.427], [1.738, 9.137, 7.503], [10.374, 5.454, 9.693], [7.992, 9.762, 10.251], [6.65, 6.101, 10.586], [3.781, 0.323, 12.13], [5.065, 9.814, 11.998], [0.465, 4.179, 5.838], [3.65, 2.209, 5.561], [8.245, 6.327, 12.869], [7.404, 10.206, 23.638], [2.156, 3.195, 23.655], [5.288, 8.508, 19.403], [2.156, 10.2, 23.643], [4.6, 6.692, 23.704], [1.944, 8.42, 19.488], [6.029, 3.195, 22.164], [9.844, 3.199, 23.701], [7.404, 3.202, 23.631], [0.784, 10.2, 22.171], [9.845, 6.702, 23.695], [10.206, 4.258, 12.227], [0.431, 0.15, 17.213], [8.861, 0.812, 19.153], [3.428, 4.36, 19.155], [3.754, 7.891, 16.738], [5.195, 4.916, 19.49], [2.156, 6.702, 23.654], [4.6, 3.19, 23.699], [0.786, 3.201, 22.18], [1.55, 4.789, 19.397], [5.556, 8.608, 17.481], [10.169, 4.95, 21.886], [1.33, 9.544, 15.763], [2.192, 8.448, 21.691], [2.267, 1.864, 18.44], [0.971, 5.279, 17.638], [3.261, 9.989, 16.585], [7.441, 8.449, 21.686], [10.43, 6.76, 16.821], [10.167, 8.451, 21.88], [1.011, 6.7, 20.049], [2.195, 4.952, 21.698], [8.699, 8.45, 23.268], [3.448, 1.442, 23.276], [3.721, 0.697, 18.085], [10.208, 2.512, 17.21], [7.442, 4.958, 21.682], [0.348, 1.36, 18.896], [4.599, 10.192, 23.702], [8.972, 7.147, 18.075], [9.845, 10.2, 23.694], [8.695, 1.45, 23.265], [7.439, 1.451, 21.68], [7.455, 4.47, 15.18], [0.691, 0.649, 14.729], [10.168, 1.453, 21.881], [4.912, 1.443, 21.88], [0.826, 10.057, 19.944], [5.934, 5.07, 17.646], [4.918, 4.946, 21.889], [3.448, 8.442, 23.277], [6.162, 3.276, 20.054], [3.976, 7.102, 13.632], [8.696, 4.95, 23.268], [7.043, 1.472, 19.429], [6.03, 10.196, 22.169], [5.544, 1.294, 18.159], [6.287, 10.147, 20.065], [3.032, 5.304, 13.136], [2.192, 1.455, 21.692], [4.916, 8.444, 21.886], [0.521, 3.201, 20.004], [7.406, 6.701, 23.647], [5.608, 5.88, 13.037], [0.786, 6.701, 22.177], [6.035, 6.696, 22.174], [3.451, 4.943, 23.282], [9.146, 4.626, 13.895], [3.598, 9.738, 19.466], [5.975, 6.706, 20.064], [4.484, 6.552, 15.564], [8.879, 8.95, 19.584], [8.502, 5.934, 19.831], [7.578, 2.828, 17.638], [9.157, 8.163, 13.708], [10.067, 5.667, 15.182], [8.483, 0.466, 15.956], [5.246, 2.842, 15.921], [2.649, 8.171, 14.908], [10.216, 8.403, 15.578], [6.578, 3.768, 16.555], [9.894, 1.459, 15.796], [8.7, 7.293, 9.947], [3.652, 7.286, 18.795], [1.571, 8.064, 17.456], [9.425, 2.722, 14.571], [7.83, 9.012, 16.946], [4.079, 4.158, 14.718]]}, "structure_after_r2SCAN": {"cell_angstrom": [10.5, 10.5, 29.0], "elements": "Si O O Si O O O O O O O O O O Si O O O O Si O Si O Si O O O Si O O Si O Si Si O O O O O Si O O Si Si Si Si Si O O O O O O Si Si O O O Si Si Si Si O O O O O O Si Si O O O O Hf O O Hf Hf O O Hf O O O O O Hf Hf O O Hf Hf O O Hf O O O O O Hf O O O Hf Hf Hf O O Hf O O O Hf O O O O O O O O Hf O Hf Hf Hf Hf O O O O O O O O Hf Hf Hf Hf O O O Ag Ag O Ag O O O O O Mo Mo Ag O O O Ag Ag", "tags": "10011111001101001000000010101101100110010001010000011001001111001111100122122122222111111222112121112121222112121222112211221121211122121222111111111111111111111", "positions_angstrom": [[5.708, 4.953, 9.805], [6.033, 1.217, 6.333], [3.886, 8.082, 8.649], [3.301, 4.351, 11.859], [1.266, 1.239, 11.884], [0.581, 6.66, 11.808], [10.261, 0.347, 9.879], [6.503, 3.556, 9.64], [4.447, 2.524, 8.059], [1.002, 2.716, 5.296], [3.386, 2.818, 12.406], [7.849, 1.699, 10.86], [8.086, 0.843, 8.019], [1.447, 7.919, 9.748], [3.244, 1.565, 8.589], [6.092, 9.52, 7.865], [2.046, 4.568, 10.853], [9.304, 9.105, 8.068], [6.905, 5.936, 6.061], [1.547, 9.244, 5.9], [5.449, 5.414, 8.312], [9.769, 4.477, 8.528], [0.288, 3.91, 7.428], [2.596, 6.413, 6.023], [6.501, 0.102, 12.347], [10.462, 9.365, 5.621], [9.269, 0.181, 12.351], [6.982, 0.121, 7.035], [5.2, 8.596, 13.002], [4.497, 4.698, 10.81], [2.14, 1.703, 5.911], [7.674, 4.111, 11.878], [7.043, 5.674, 12.107], [4.805, 9.402, 8.836], [7.857, 9.764, 5.967], [9.049, 3.365, 9.435], [3.04, 7.664, 11.872], [8.753, 5.523, 7.838], [1.642, 5.239, 5.425], [2.854, 1.493, 11.672], [5.622, 3.816, 6.16], [9.032, 7.354, 6.004], [8.516, 5.862, 6.274], [7.853, 0.273, 11.551], [4.952, 2.414, 6.509], [0.169, 0.147, 11.486], [9.152, 8.893, 6.432], [4.192, 6.049, 6.003], [2.104, 0.169, 5.359], [2.278, 7.878, 5.318], [9.487, 4.816, 5.413], [2.924, 1.859, 10.098], [0.787, 9.207, 11.852], [5.515, 5.344, 6.676], [2.284, 7.912, 8.4], [5.245, 9.458, 10.384], [2.138, 6.531, 7.578], [2.01, 1.713, 7.547], [8.946, 10.357, 9.044], [1.575, 7.874, 11.37], [0.596, 5.165, 11.15], [7.818, 3.229, 10.491], [3.814, 0.082, 8.427], [1.738, 9.137, 7.503], [10.446, 5.422, 9.671], [8.015, 9.728, 10.26], [6.725, 6.058, 10.514], [3.787, 0.25, 12.111], [5.11, 9.79, 11.979], [0.465, 4.179, 5.838], [3.65, 2.209, 5.561], [8.372, 6.357, 12.722], [8.113, 10.399, 23.348], [2.865, 3.388, 23.365], [5.9, 8.739, 19.037], [2.866, 10.392, 23.353], [5.309, 6.884, 23.414], [2.582, 8.66, 19.238], [6.738, 3.388, 21.874], [10.553, 3.391, 23.411], [8.113, 3.395, 23.341], [1.493, 10.393, 21.881], [10.554, 6.895, 23.405], [10.318, 4.216, 12.149], [0.978, 0.29, 17.003], [9.526, 1.098, 18.885], [4.147, 4.53, 18.912], [4.21, 7.97, 16.532], [5.904, 5.129, 19.249], [2.865, 6.895, 23.364], [5.309, 3.382, 23.409], [1.495, 3.394, 21.89], [2.288, 5.033, 19.111], [6.12, 8.587, 17.11], [10.878, 5.142, 21.596], [1.81, 9.676, 15.54], [2.902, 8.64, 21.402], [2.937, 1.986, 17.994], [1.853, 5.478, 17.24], [3.836, 10.093, 16.083], [8.15, 8.642, 21.396], [11.004, 6.855, 16.574], [10.876, 8.644, 21.59], [1.673, 6.887, 19.763], [2.904, 5.145, 21.408], [9.408, 8.643, 22.978], [4.157, 1.635, 22.987], [4.433, 0.944, 17.41], [10.78, 2.691, 17.0], [8.151, 5.15, 21.392], [1.056, 1.586, 18.655], [5.308, 10.385, 23.412], [9.684, 7.241, 17.917], [10.554, 10.393, 23.404], [9.404, 1.643, 22.975], [8.148, 1.643, 21.39], [7.44, 4.281, 14.694], [1.134, 0.784, 14.53], [10.877, 1.646, 21.591], [5.622, 1.636, 21.59], [1.487, 10.293, 19.694], [6.515, 5.213, 17.338], [5.627, 5.139, 21.599], [4.157, 8.634, 22.987], [6.84, 3.435, 19.719], [4.139, 6.966, 13.521], [9.405, 5.142, 22.979], [7.672, 1.588, 19.14], [6.739, 10.388, 21.879], [6.318, 1.066, 17.802], [6.975, 10.271, 19.818], [3.11, 5.215, 13.189], [2.901, 1.647, 21.402], [5.625, 8.636, 21.596], [1.28, 3.433, 19.698], [8.115, 6.894, 23.358], [5.752, 5.826, 12.968], [1.496, 6.893, 21.887], [6.744, 6.889, 21.884], [4.16, 5.136, 22.992], [9.306, 4.628, 13.792], [4.214, 9.952, 18.865], [6.616, 6.946, 19.761], [4.704, 6.433, 15.477], [9.511, 9.207, 19.174], [9.196, 6.047, 19.611], [7.908, 2.902, 17.141], [9.259, 8.014, 13.854], [10.182, 5.68, 15.133], [9.016, 0.525, 15.88], [5.202, 2.894, 16.161], [2.917, 8.082, 14.785], [10.692, 8.492, 15.373], [6.742, 3.803, 16.257], [10.379, 1.564, 15.655], [8.904, 7.358, 10.276], [4.239, 7.433, 18.6], [2.114, 8.292, 17.263], [9.751, 2.788, 14.46], [8.23, 9.027, 16.503], [3.323, 4.471, 15.681]]}, "run_times": ["melt and quench of 2 cells with the learned potential PET-MAD, 64 runs (161 atoms): 1,907 to 6,423 s each on 4 vCPUs (AMD EPYC, Intel Xeon).", "r²SCAN relaxation, 124 runs (161 atoms): 119 to 1,151 s each on 16 vCPUs (AMD EPYC, Intel Xeon).", "HSE06 single point, 4 runs (161 atoms): 482 to 932 s each on 16 vCPUs (AMD EPYC, Intel Xeon)."]}